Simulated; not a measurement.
{"material": "amorphous SiO₂/largely crystalline HfO₂ with an oxide layer of Sn", "family": "dipole layers between amorphous silica and largely crystalline hafnia", "design": {"dopant": "Sn", "codopant": null, "share": 50}, "added_cations_1e14_per_cm2": {"Sn": 7.26}, "method": "Learned potentials made this structure. NEP89 quenched the two films, and PET-MAD relaxed them, and then, with every mass set to 25 u, melted the middle of the stack at 5000 K, held it at 3200 K for 4.5 ps, cooled it to 1400 K in 9 ps and then to 100 K, and relaxed it. r²SCAN at 500 eV (PAW, Γ point, dipole correction) then relaxed it for up to 12 steps, towards 0.12 eV/Å. Atoms tagged 0 stayed where the potentials put them, and those tagged 2 moved as one body. The undoped stacks' and crystalline oxides' values were calculated beforehand in the DFT code, with the same PAW files. A threshold shift is the vacuum step of a blank, which is the same stack with a layer of HfO₂, less this stack's.", "check_against_measurements": "This method missed its check: for six elements, differences between mean shifts were 0.32 V off, where 0.25 was allowed and predicting no change gives 0.44. That supports a large change's direction, and not its size. The other quantities are unchecked. No measured shift was compared for Sn.", "limits": "There is no silicon channel, gate metal or fixed charge, and the layer was put at the interface by hand. The potentials have no explicit long-range electrostatics. PET-MAD's energies favour large dipoles more than r²SCAN's do, so it probably exaggerates differences between layers. The slab's free faces can set its gap. The melt's height is fixed by an assumed volume for each oxide, which the added thickness mostly repeats.", "note": "This is one small glass. Its step scatters from glass to glass by 0.6 to 1.2 V, depending on the layer, so only the mean of many is a prediction. A state's shares are as the DFT code divides it among the atoms, and another division would give other shares.", "zero_of_the_shifts": "The blank only adds HfO₂ to HfO₂, which should shift nothing, yet its vacuum step lies 0.26 ± 0.05 V from that of the stack with no layer, for an unknown cause. So the zero of these shifts is unsure by about that much, and those from the blank were mostly more negative than the measured ones. This layer's mean shift is negative from the blank and positive from the stack with no layer, so the calculation doesn't show which way it moves a threshold.", "threshold_shift_of_all_cells_V": {"mean": -0.005, "standard_error": 0.066, "cells": 121, "mean_from_the_stack_with_no_layer": 0.246}, "r2SCAN": {"vacuum_step_hafnia_less_silica_eV": -1.424, "slab_gap_eV": 2.528, "highest_filled_state_shares": {"O": 0.97, "Si": 0.0, "Hf": 0.02, "Sn": 0.02}, "lowest_empty_state_shares": {"O": 0.6, "Si": 0.01, "Hf": 0.06, "Sn": 0.33}, "threshold_shift_V": 0.54, "largest_force_left_eV_per_angstrom": 0.072, "dopants": {"Sn": {"effective_coordination_number": 4.8, "oxygen_bond_angstrom": 2.064, "share_of_its_oxygens_on_Si": 0.15, "share_of_its_oxygens_on_Hf": 0.67}}, "Si_O_Si_bridges": 46, "oxygens_on_one_Si": 4, "O_O_bonds": 1}, "structure_from_the_learned_potentials": {"cell_angstrom": [10.5, 10.5, 29.0], "elements": "O Si O O O O Si O O O Si O O Si O O Si Si Si O O Si O O O Si Si O Si O O O Si O O Si Si O O Si O Si O Si O O O O Si Si O O Si O O Si O O Si O O O O O O O Si O O O Si O O O Hf O O O O O Hf O O Hf O O Hf O O O Hf O O O Hf O O O Hf O Hf O O O O O O O O O O O Hf O O Hf Hf Hf O O Hf O O Hf Hf Hf Hf Hf Hf Hf O O O Hf Hf Hf O O O O O O Hf O Sn O O Sn Sn O O Sn O Sn O Sn O O Sn O O O O O Sn O O O", "tags": "010010001011001101110100101100110100100110001000000100100001011101101111112212221112112212212112212111222112122222112122222121222111111121111212111111111111111111111111", "positions_angstrom": [[7.891, 5.193, 6.216], [9.366, 1.741, 10.225], [6.822, 0.282, 7.945], [1.609, 0.13, 7.896], [1.802, 1.584, 10.206], [0.536, 1.276, 5.774], [8.693, 3.921, 6.88], [8.406, 7.182, 7.917], [2.829, 9.326, 11.144], [0.491, 7.145, 7.809], [9.104, 4.603, 9.993], [7.829, 1.825, 9.747], [2.058, 3.404, 5.266], [9.74, 7.282, 8.856], [9.869, 6.05, 9.949], [6.83, 8.716, 9.866], [4.563, 2.6, 8.154], [1.904, 8.026, 11.254], [3.989, 3.987, 10.633], [7.741, 4.794, 10.795], [5.439, 8.671, 7.649], [9.581, 9.312, 11.107], [3.94, 5.146, 5.127], [1.858, 6.798, 5.536], [3.354, 5.101, 9.696], [4.308, 0.776, 5.826], [6.672, 5.176, 11.927], [0.478, 8.677, 11.594], [6.03, 9.64, 8.799], [7.02, 7.79, 5.743], [5.248, 9.092, 11.903], [4.051, 1.338, 17.948], [7.302, 1.797, 8.212], [9.561, 8.719, 9.579], [4.41, 7.724, 5.381], [0.564, 7.515, 6.213], [5.847, 7.928, 10.914], [9.622, 7.086, 5.585], [4.414, 2.258, 5.077], [2.382, 1.883, 11.708], [9.582, 0.455, 11.168], [1.221, 1.483, 8.698], [6.127, 2.892, 8.252], [3.434, 6.524, 5.863], [5.279, 4.463, 11.445], [3.928, 3.719, 7.2], [5.436, 10.142, 5.468], [4.317, 1.161, 7.417], [8.194, 6.815, 6.336], [3.628, 3.622, 5.611], [8.135, 2.38, 6.928], [2.112, 6.994, 12.491], [0.884, 2.815, 6.195], [3.536, 6.479, 7.473], [10.122, 1.422, 8.836], [1.424, 10.497, 6.274], [8.848, 4.271, 8.44], [2.868, 0.084, 5.538], [5.616, 8.594, 6.032], [9.81, 3.27, 10.687], [0.703, 9.109, 5.955], [6.462, 6.785, 11.842], [3.754, 1.001, 11.926], [4.864, 10.372, 9.708], [10.112, 3.799, 6.106], [4.096, 2.686, 9.684], [3.443, 6.609, 9.125], [1.507, 2.741, 7.711], [4.72, 7.274, 9.905], [8.474, 8.792, 12.145], [4.204, 10.121, 11.183], [2.135, 7.327, 9.787], [4.802, 3.735, 18.137], [10.024, 8.387, 19.726], [10.179, 0.608, 22.394], [8.431, 9.992, 22.107], [10.239, 0.907, 20.298], [6.679, 9.67, 23.918], [8.43, 7.268, 21.915], [8.426, 2.019, 21.907], [8.524, 8.742, 14.127], [10.196, 4.689, 15.969], [7.016, 0.817, 16.589], [4.928, 8.523, 23.496], [8.574, 5.539, 18.396], [1.495, 8.72, 18.163], [1.427, 8.524, 23.499], [1.427, 4.746, 22.109], [9.046, 2.9, 14.467], [4.928, 9.993, 22.104], [8.428, 3.27, 23.493], [8.671, 0.123, 14.422], [8.429, 4.744, 22.107], [5.013, 9.21, 18.232], [8.517, 6.955, 19.845], [3.179, 1.977, 23.863], [3.183, 7.229, 23.872], [9.235, 6.454, 14.048], [6.678, 5.857, 22.398], [2.681, 10.254, 16.358], [10.32, 10.059, 18.738], [1.88, 7.123, 15.599], [4.926, 4.745, 22.108], [6.675, 7.229, 23.866], [6.677, 1.978, 23.861], [10.282, 6.053, 20.382], [6.808, 8.168, 15.079], [4.924, 7.27, 21.912], [3.239, 8.498, 19.941], [4.926, 2.019, 21.907], [10.174, 1.976, 23.866], [1.428, 9.994, 22.106], [3.178, 0.608, 22.392], [1.425, 7.272, 21.917], [1.437, 0.849, 18.391], [8.346, 1.95, 19.66], [8.43, 8.522, 23.498], [3.185, 4.847, 18.662], [3.177, 9.67, 23.919], [1.424, 2.021, 21.909], [4.927, 3.27, 23.493], [10.18, 9.669, 23.922], [10.175, 7.227, 23.875], [1.391, 7.267, 19.768], [10.178, 5.86, 22.401], [1.44, 2.29, 19.853], [1.426, 3.272, 23.495], [6.68, 0.607, 22.391], [3.177, 5.86, 22.4], [3.19, 10.018, 18.585], [10.244, 3.388, 19.715], [3.25, 0.782, 20.261], [6.526, 0.976, 20.226], [6.505, 4.907, 18.181], [5.083, 7.579, 19.704], [4.926, 2.207, 19.641], [6.677, 4.418, 23.921], [6.617, 6.056, 20.23], [7.078, 8.239, 19.118], [1.339, 5.808, 18.338], [3.182, 3.389, 20.084], [10.177, 4.417, 23.923], [2.443, 1.797, 16.656], [3.176, 4.418, 23.923], [0.591, 2.992, 14.321], [2.964, 3.458, 11.811], [7.71, 8.308, 16.248], [8.91, 1.284, 15.986], [1.202, 8.944, 16.051], [7.026, 4.715, 16.318], [4.825, 6.241, 18.249], [0.762, 6.698, 13.991], [3.133, 6.054, 20.266], [3.431, 4.592, 13.917], [0.543, 1.652, 15.793], [6.906, 9.663, 17.64], [9.093, 2.501, 17.667], [0.111, 8.632, 14.372], [8.361, 4.811, 14.891], [10.028, 9.925, 16.764], [6.871, 3.318, 19.409], [1.24, 1.818, 12.822], [1.792, 3.353, 17.894], [7.008, 4.709, 13.405], [10.243, 4.372, 17.931], [2.718, 2.972, 15.051], [8.398, 0.098, 18.735], [1.291, 4.752, 13.675]]}, "structure_after_r2SCAN": {"cell_angstrom": [10.5, 10.5, 29.0], "elements": "O Si O O O O Si O O O Si O O Si O O Si Si Si O O Si O O O Si Si O Si O O O Si O O Si Si O O Si O Si O Si O O O O Si Si O O Si O O Si O O Si O O O O O O O Si O O O Si O O O Hf O O O O O Hf O O Hf O O Hf O O O Hf O O O Hf O O O Hf O Hf O O O O O O O O O O O Hf O O Hf Hf Hf O O Hf O O Hf Hf Hf Hf Hf Hf Hf O O O Hf Hf Hf O O O O O O Hf O Sn O O Sn Sn O O Sn O Sn O Sn O O Sn O O O O O Sn O O O", "tags": "010010001011001101110100101100110100100110001000000100100001011101101111112212221112112212212112212111222112122222112122222121222111111121111212111111111111111111111111", "positions_angstrom": [[7.891, 5.193, 6.216], [9.366, 1.741, 10.231], [6.822, 0.282, 7.945], [1.609, 0.13, 7.896], [1.825, 1.584, 10.193], [0.536, 1.276, 5.774], [8.693, 3.921, 6.88], [8.406, 7.182, 7.917], [2.8, 9.367, 11.079], [0.491, 7.145, 7.809], [9.113, 4.606, 9.982], [7.832, 1.822, 9.746], [2.058, 3.404, 5.266], [9.74, 7.282, 8.856], [9.879, 6.055, 9.952], [6.822, 8.707, 9.867], [4.563, 2.6, 8.154], [1.925, 8.033, 11.192], [4.003, 3.978, 10.619], [7.726, 4.814, 10.73], [5.439, 8.671, 7.649], [9.595, 9.3, 11.076], [3.94, 5.146, 5.127], [1.858, 6.798, 5.536], [3.348, 5.088, 9.694], [4.308, 0.776, 5.826], [6.69, 5.167, 11.893], [0.478, 8.62, 11.551], [6.03, 9.64, 8.799], [7.02, 7.79, 5.743], [5.208, 9.054, 11.892], [4.245, 1.177, 17.775], [7.302, 1.797, 8.212], [9.564, 8.736, 9.542], [4.41, 7.724, 5.381], [0.564, 7.515, 6.213], [5.84, 7.906, 10.906], [9.622, 7.086, 5.585], [4.414, 2.258, 5.077], [2.412, 1.867, 11.691], [9.597, 0.44, 11.156], [1.221, 1.483, 8.698], [6.127, 2.892, 8.252], [3.434, 6.524, 5.863], [5.29, 4.456, 11.436], [3.928, 3.719, 7.2], [5.436, 10.142, 5.468], [4.317, 1.161, 7.417], [8.194, 6.815, 6.336], [3.628, 3.622, 5.611], [8.135, 2.38, 6.928], [2.198, 6.992, 12.403], [0.884, 2.815, 6.195], [3.536, 6.479, 7.473], [10.124, 1.437, 8.842], [1.424, 10.497, 6.274], [8.848, 4.271, 8.44], [2.868, 0.084, 5.538], [5.616, 8.594, 6.032], [9.802, 3.276, 10.697], [0.703, 9.109, 5.955], [6.459, 6.774, 11.85], [3.779, 0.984, 11.928], [4.873, 10.375, 9.704], [10.112, 3.799, 6.106], [4.113, 2.674, 9.684], [3.452, 6.59, 9.111], [1.507, 2.741, 7.711], [4.729, 7.24, 9.897], [8.489, 8.743, 12.093], [4.202, 10.112, 11.167], [2.151, 7.338, 9.733], [5.02, 3.564, 17.996], [10.238, 8.222, 19.555], [10.401, 0.438, 22.23], [8.654, 9.822, 21.943], [10.476, 0.747, 20.144], [6.902, 9.5, 23.755], [8.652, 7.099, 21.751], [8.649, 1.849, 21.744], [8.617, 8.64, 14.064], [10.378, 4.537, 15.837], [7.186, 0.722, 16.541], [5.151, 8.353, 23.332], [8.79, 5.393, 18.241], [1.698, 8.566, 18.001], [1.65, 8.355, 23.336], [1.65, 4.576, 21.946], [9.163, 2.807, 14.362], [5.15, 9.823, 21.94], [8.65, 3.1, 23.33], [8.765, 0.023, 14.328], [8.651, 4.574, 21.944], [5.212, 9.04, 18.075], [8.732, 6.811, 19.69], [3.402, 1.808, 23.699], [3.405, 7.059, 23.708], [9.348, 6.353, 13.965], [6.901, 5.688, 22.234], [2.858, 10.115, 16.171], [10.532, 9.906, 18.594], [1.995, 7.007, 15.464], [5.148, 4.575, 21.944], [6.898, 7.06, 23.703], [6.9, 1.808, 23.697], [10.492, 5.893, 20.215], [6.941, 8.065, 15.062], [5.147, 7.1, 21.748], [3.438, 8.342, 19.779], [5.148, 1.849, 21.744], [10.397, 1.806, 23.702], [1.65, 9.824, 21.943], [3.4, 0.438, 22.228], [1.647, 7.102, 21.753], [1.646, 0.692, 18.226], [8.561, 1.81, 19.516], [8.652, 8.352, 23.334], [3.406, 4.673, 18.52], [3.399, 9.501, 23.756], [1.647, 1.851, 21.746], [5.149, 3.1, 23.329], [10.402, 9.499, 23.759], [10.398, 7.057, 23.712], [1.603, 7.103, 19.605], [10.4, 5.69, 22.237], [1.661, 2.12, 19.701], [1.649, 3.102, 23.332], [6.902, 0.437, 22.228], [3.399, 5.69, 22.236], [3.396, 9.853, 18.411], [10.457, 3.228, 19.585], [3.459, 0.615, 20.094], [6.728, 0.794, 20.048], [6.702, 4.749, 18.08], [5.283, 7.421, 19.555], [5.136, 2.033, 19.479], [6.9, 4.248, 23.757], [6.836, 5.893, 20.061], [7.269, 8.123, 19.038], [1.551, 5.645, 18.18], [3.398, 3.226, 19.937], [10.4, 4.247, 23.76], [2.636, 1.643, 16.499], [3.399, 4.248, 23.759], [0.71, 2.977, 14.313], [3.002, 3.435, 11.802], [7.911, 8.216, 16.19], [9.073, 1.167, 15.878], [1.364, 8.834, 15.908], [7.185, 4.593, 16.21], [5.034, 6.079, 18.106], [0.861, 6.628, 13.867], [3.352, 5.898, 20.104], [3.534, 4.575, 13.868], [0.695, 1.548, 15.696], [7.098, 9.556, 17.563], [9.269, 2.393, 17.547], [0.216, 8.542, 14.275], [8.487, 4.702, 14.78], [10.204, 9.808, 16.631], [7.073, 3.161, 19.305], [1.272, 1.787, 12.799], [1.997, 3.193, 17.76], [7.1, 4.659, 13.338], [10.453, 4.227, 17.81], [2.843, 2.93, 14.954], [8.625, -0.044, 18.613], [1.401, 4.706, 13.564]]}, "run_times": ["melt and quench of 2 cells with the learned potential PET-MAD, 64 runs (168 atoms): 2,210 to 6,397 s each on 4 vCPUs (AMD EPYC, Intel Xeon).", "r²SCAN relaxation, 126 runs (168 atoms): 108 to 1,826 s each on 16 vCPUs (AMD EPYC, Intel Xeon).", "HSE06 single point, 4 runs (168 atoms): 455 to 894 s each on 16 vCPUs (AMD EPYC, Intel Xeon)."]}